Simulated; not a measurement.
{"formula": "BiUTe", "space_group": "P4/nmm", "property": "electric field gradients and quadrupole couplings", "method": {"name": "r²SCAN+rVV10", "program": "dft", "known_error": "In our tests on 74 crystals, none a known magnet or with a U, 83 quadrupole couplings lay typically 10% from the measured ones, but small ones can be far off, and in four salts with nearly degenerate d orbitals Fe's Mössbauer splittings were mostly 1.6 to 3 times too large."}, "notes": ["The gradients are for atoms at rest. Vzz is the tensor's principal value of largest size. A coupling is the size of eQVzz/h, for the isotope's tabulated quadrupole moment Q (Stone, IAEA, INDC(NDS)-0833, 2021, and for Bi arXiv:2503.19488). The gradients are calculated with harder PAW data than usual, which can change the gradients at elements other than Bi by about a tenth.", "Spin–orbit coupling is left out, which can move the gradients at and beside Bi, U and Te. In our tests it moved some heavy elements' by next to nothing, and Bi's in Bi₂Se₃ by over half.", "The gradients are those of the magnetic state, whose order, uneven filling of the orbitals or slight distortion can give a site a gradient or an asymmetry that the structure's symmetry forbids. Where it makes a site's atoms differ, the largest is given. An NQR line leaves out the hyperfine field of that order, which would split it.", "The remaining notes are on the crystal's structure and ground state.", "A partly filled 5f shell has several states in r²SCAN, and a calculation can end in one that is up to 0.1 eV per atom above the lowest, with another gap and another ranking of the magnetic orders. In our tests, r²SCAN's volumes for metals with moments on uranium ran from 4% too small to 7% too large.", "DFT can miss strong correlation in the 5f bands of uranium, so the real states at the Fermi level may be quite different.", "r²SCAN+rVV10 can give a metal moments that are too large, or that the real one lacks, and can choose the wrong order."], "caution": "Some of these results are doubtful; see the notes after them.", "values": {"sites": {"Bi": {"Vzz_1e21_V_per_m2": -87.5, "asymmetry": 0.0, "Vzz_axis": "along c", "isotope": "209Bi", "quadrupole_coupling_size_MHz": 893, "highest_NQR_line_MHz": 149}, "U": {"Vzz_1e21_V_per_m2": null}, "Te": {"Vzz_1e21_V_per_m2": -5.7, "asymmetry": 0.0}}}, "structure": {"origin_choice": 2, "cell": {"a": 4.423, "c": 9.37}, "sites": [["Bi", "2a", 0.75, 0.25, 0], ["U", "2c", 0.25, 0.25, 0.281], ["Te", "2c", 0.25, 0.25, 0.6287]], "relaxed_in": "r²SCAN+rVV10", "starting_structure": "a calculated one from the Materials Project"}, "ground_state": {"method": "r²SCAN+rVV10", "program": "dft", "energy_above_hull_meV_per_atom": 0, "magnetic_order": "ferromagnetic", "kind_of_order_is_decided_in_this_method": false}, "notes_on_the_results": {"notes": ["In 10²¹ V/m², Vzz comes out as +0.42 (asymmetry 0.00) at U. That isn't given as a value, since the f shell may be partly filled, and this calculation can't be relied on for which of its orbitals are filled.", "By Löwdin's projections, Bi's p orbital along the axis of Vzz holds 1.34 electrons, and the two across it 0.97 each on average. These counts move charge from anions to cations, so they compare only between sites with like neighbours, and to about 0.03 electron. In our tests such counts followed large changes of a gradient, but not always those of about 10%.", "At Te, a coarser mesh of k-points may change the gradient by up to a quarter, or by 0.04 × 10²¹ V/m² where it is small.", "The remaining notes are on the crystal's structure and ground state.", "The ground state's moments on uranium are the spins alone, without the orbital moments that spin–orbit coupling brings. The real moments on uranium, and their order, may be quite different, and in many such metals they vanish.", "The magnetic order is undecided, since the lowest states are too close to rank with confidence."]}, "run_times": {"this_property": ["r²SCAN+rVV10 single point with electric field gradients, 2 runs (6 atoms, spin-polarised, 800 eV cutoff): 1.9 min (1,000 k-points) and 3.1 min (2,028 k-points) on 16 vCPUs (AMD EPYC).", "r²SCAN+rVV10 single point (6 atoms, 512 k-points, spin-polarised): 86 s on 4 vCPUs (AMD EPYC).", "Together these used 87 vCPU-minutes."]}}